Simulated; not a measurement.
{"formula": "RbKRhCl6", "space_group": "P312", "property": "effective masses", "method": {"name": "r²SCAN+rVV10 without spin–orbit coupling or phonons, as the bare bands' conductivity masses, averaged over each edge's carriers at 300 K", "program": "The DFT code and BoltzTraP2 26.3.1"}, "notes": ["A carrier's mass is the harmonic mean over directions.", "The distance to the next band is the least at one k-point, among the states within 0.1 eV of the edge.", "The masses are averaged over magnetic domains.", "The moments are held in their order, which a real crystal may have lost at 300 K. Another order, even of nearly the same energy, can halve or double a heavy mass.", "The remaining notes are on the crystal's structure and ground state.", "Without a U, the gap in r²SCAN+rVV10 of a compound with moments on an open d shell can be several times too narrow.", "r²SCAN+rVV10 can choose the wrong magnetic order, or give one to a crystal that really has none."], "caution": "Some of these results are doubtful; see the notes after them.", "structure": {"cell": {"a": 7.33, "c": 6.097}, "sites": [["Rb", "1a", 0, 0, 0], ["K", "1d", "1/3", "2/3", 0.5], ["Rh", "1f", "2/3", "1/3", 0.5], ["Cl", "6l", 0.4088, 0.0739, 0.721]], "relaxed_in": "r²SCAN+rVV10", "starting_structure": "a calculated one from the Alexandria database"}, "values": {"electron_mass_mₑ": 14, "electron_masses_by_direction_mₑ": {"in the ab plane": 12, "along c": 21}, "electron_density_of_states_mass_mₑ": 6.6, "effective_density_of_conduction_states_at_300_K_per_cm3": 4.2e+20, "distance_to_the_next_conduction_band_of_its_spin_eV": 1.8, "hole_mass_mₑ": 11, "hole_masses_by_direction_mₑ": {"in the ab plane": 16, "along c": 6.5}, "hole_density_of_states_mass_mₑ": 10, "effective_density_of_valence_states_at_300_K_per_cm3": 7.9e+20, "distance_to_the_next_valence_band_of_its_spin_eV": 0.01}, "ground_state": {"method": "r²SCAN+rVV10", "program": "dft", "energy_above_hull_meV_per_atom": 124, "magnetic_order": "antiferromagnetic"}, "notes_on_the_results": {"notes": ["The gap of these bands, 0.27 eV, is well under HSE06's, 1.50, so their edges may be other states than the real ones, or have other shapes.", "The magnetic cell is twice as large as the crystal's primitive cell. That folds the bands, so the next band can be the same one, brought from another wavevector.", "The remaining notes are on the crystal's structure and ground state.", "The ground state leaves out spin–orbit coupling, which is strong on Rh, and can change or remove the moments, and with them the order and any gap."], "on_the_method": {"known_error": "We have no test on magnets or on bands as narrow as its electrons' and holes', whose masses depend strongly on the functional, and whose real carriers often hop as small polarons."}}, "run_times": {"this_property": ["r²SCAN+rVV10 single point with band energies, 4 runs (18 atoms, 192 k-points, spin-polarised): from 67 s (bands at 33 k-points) to 3.0 min (bands at 320 k-points) on 16 vCPUs (Intel Xeon), summing to 8.8 min.", "BoltzTraP2, band interpolation and Boltzmann transport (18 atoms, 12 bands, 181 irreducible k-points): 5 s on 4 vCPUs (AMD EPYC).", "Together these used 2.4 vCPU-hours."]}}